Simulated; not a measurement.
{"title": "Rh dissolved in Ni₂Si", "series": ["Guests in Ni₂Si, between the sites", "Guests in Ni₂Si, on the Ni site", "Guests in Ni₂Si, on the Si site", "Rh in silicides, between the sites", "Rh in silicides, on a metal's site", "Rh in silicides, on a non-metal's site"], "method": "Plane-wave PAW DFT in our DFT code, in a neutral periodic cell of the ideal crystal, of fixed size, at 0 K, with no zero-point energy or spin–orbit coupling. The learned potential PET-OMat-S 1.0 proposed starting structures, and gives none of the values. r²SCAN relaxed them with quicker settings: a 2×2×2 k-mesh, a smearing of 0.2 eV, coarser grids, larger cores for a host's late metals, and plane waves that fade out around 390 eV. r²SCAN's energies are single points at those structures, on a 7×7×6 mesh (interpolated from a coarser one) with that cutoff at 510 eV and a search for lower electronic and magnetic states, and are extrapolated from a smearing of 0.1 eV to none. PBEsol, RPBE and optB86b-vdW gave single points on the coarse mesh, with spin only where r²SCAN has moments and with those structures stretched to each one's own lattice, and take r²SCAN's correction for the mesh.", "definitions": "A solution energy is that of putting one guest atom in the crystal, and is positive where that costs energy. The guest comes from face-centred cubic Rh. A removed host atom goes to a reservoir at either of two limits. Each is where the host meets that pure element (face-centred cubic Ni; diamond-cubic Si) or, if that comes first, where the other element's vacancies cost nothing. Each method has its own limits, which are named as in r²SCAN. These are outer bounds, which ignore antisites, the host's other compounds and any that the guest would form. A relaxation volume is by how much the defect would swell the crystal at a fixed shape (which the bulk modulus also assumes), from the cell's pressure. The strain energy is roughly what that swelling would take off the solution energy, and hasn't been taken off. A route's highest saddle includes the making of any vacancy, and so is its activation energy in equilibrium, along its easiest direction. Routes and sites that aren't listed aren't compared, and may be lower.", "known_errors": "These solution energies haven't been checked against measurements. Interstitials' barriers in compounds haven't been checked against measurements. In compounds, activation energies were on average 51% off the measured ones, and 9 of 10 were too high. That misses our mark for the values. In tests, a final mesh 1.6 times as dense moved 9 solution energies by 0.03 eV on average (0.9% of their size, and 0.06 eV at most). Cells of twice the size moved 15 solution energies by 0.05 eV on average (1.4% of their size, and 0.19 eV at most). VASP in our DFT code's place moved 9 solution energies by 0.01 eV on average (0.3% of their size, and 0.03 eV at most).", "host": {"name": "Ni₂Si", "structure": "Co₂Si type", "space_group": "Pnma (62)", "r²SCAN lattice constants, Å": [4.93, 3.698, 7.01], "r²SCAN bulk modulus, GPa": 219, "supercell": "96 sites, at least 10.19 Å from their images", "formation energy, eV per atom": {"r²SCAN": -0.53, "PBEsol": -0.62, "RPBE": -0.51, "optB86b-vdW": -0.54}, "r²SCAN mean Bader charges, e": {"Ni": -0.28, "Si": 0.56}, "r²SCAN chemical potentials, in eV from the pure elements'": {"Ni-rich": {"Ni": 0.0, "Si": -1.58}, "Si-rich": {"Ni": -0.79, "Si": 0.0}}}, "sites": {"on the Ni site": {"solution energy, eV": {"against pure Ni": {"r²SCAN": -0.37, "PBEsol": -0.26, "RPBE": -0.39, "optB86b-vdW": -0.32}, "Ni-rich": {"r²SCAN": -0.37, "PBEsol": -0.26, "RPBE": -0.39, "optB86b-vdW": -0.32}, "Si-rich": {"r²SCAN": -1.16, "PBEsol": -1.19, "RPBE": -1.16, "optB86b-vdW": -1.13}}, "agreement": "r²SCAN, PBEsol, RPBE and optB86b-vdW put its value against pure Ni from -0.39 to -0.26 eV, a spread of 35% of r²SCAN's value.", "in r²SCAN": {"guest's nearest atoms' distances, Å": {"Si": [2.37, 2.37, 2.41, 2.59, 2.59], "Ni": [2.6, 2.6, 2.61, 2.62, 2.64, 2.66, 2.73, 2.73]}, "guest's Bader charge, e": -0.73, "guest's Bader volume, Å³": 14.9, "guest's moment, μB": 0.0, "relaxation volume, Å³": 4.3, "those distances in the perfect crystal, Å": {"Si": [2.32, 2.32, 2.39, 2.55, 2.55], "Ni": [2.54, 2.54, 2.54, 2.54, 2.56, 2.61, 2.69, 2.69]}, "guest's distance from the site, Å": 0.06, "largest move of a host atom, Å": 0.12, "strain energy of the fixed cell, eV": 0.01, "atoms around the guest (x y z from it, Å)": "Si -1.34 -1.86 -0.57; Si -1.34 1.86 -0.57; Si 0.93 0.00 -2.22; Si 1.24 -1.85 1.32; Si 1.24 1.85 1.32; Ni 1.51 1.88 -0.97; Ni 1.51 -1.88 -0.97; Ni -2.51 0.00 0.72; Ni 2.52 0.00 0.69; Ni 0.67 0.00 2.56; Ni -1.95 0.00 -1.82; Ni -1.05 -1.86 1.71; Ni -1.05 1.86 1.71; Si -1.61 0.00 2.94; Ni -0.42 1.82 -2.79; Ni -0.42 -1.82 -2.79", "each Wyckoff site's energy over the lowest, with the quicker settings, eV": [["4c", 0.0], ["4c", 0.09]]}}, "on the Si site": {"solution energy, eV": {"against pure Si": {"r²SCAN": 2.31, "PBEsol": 2.5, "RPBE": 2.06, "optB86b-vdW": 2.17}, "Ni-rich": {"r²SCAN": 0.73, "PBEsol": 0.62, "RPBE": 0.51, "optB86b-vdW": 0.56}, "Si-rich": {"r²SCAN": 2.31, "PBEsol": 2.5, "RPBE": 2.06, "optB86b-vdW": 2.17}}, "agreement": "r²SCAN, PBEsol, RPBE and optB86b-vdW put its value against pure Si from 2.06 to 2.50 eV, a spread of 19% of r²SCAN's value.", "in r²SCAN": {"guest's nearest atoms' distances, Å": {"Ni": [2.43, 2.45, 2.45, 2.45, 2.45, 2.49, 2.52, 2.56, 2.65, 2.65], "Si": [2.63, 3.04, 3.04]}, "guest's Bader charge, e": -0.37, "guest's Bader volume, Å³": 14.3, "guest's moment, μB": 0.0, "relaxation volume, Å³": 5.1, "those distances in the perfect crystal, Å": {"Ni": [2.29, 2.29, 2.29, 2.3, 2.32, 2.32, 2.39, 2.55, 2.55, 2.68]}, "guest's distance from the site, Å": 0.19, "largest move of a host atom, Å": 0.33, "strain energy of the fixed cell, eV": 0.02, "atoms around the guest (x y z from it, Å)": "Ni 0.17 0.00 -2.42; Ni -1.13 2.08 -0.62; Ni -1.14 -2.08 -0.62; Ni 0.82 -1.91 1.29; Ni 0.82 1.91 1.29; Ni -0.64 0.00 2.41; Ni 2.49 0.00 0.40; Ni -2.52 0.00 0.45; Si -1.98 0.00 -1.73; Ni 1.38 1.90 -1.23; Ni 1.38 -1.90 -1.23; Si -1.82 1.84 1.60; Si -1.82 -1.84 1.60; Si 2.54 0.00 -1.88; Ni 1.84 0.00 2.87"}}, "added, as an interstitial": {"solution energy, eV": {"r²SCAN": 2.65, "PBEsol": 2.84, "RPBE": 2.29, "optB86b-vdW": 2.51}, "agreement": "r²SCAN, PBEsol, RPBE and optB86b-vdW put it from 2.29 to 2.84 eV, a spread of 21% of r²SCAN's value.", "in r²SCAN": {"form": "The guest is on a site of Ni, 0.19 Å from its centre. Empty or shared site: Ni (3.3 Å from the guest). An atom of Ni (2.7 Å from the guest) lies off the sites, 2.06 Å from an atom of Si. An atom of Ni (3.9 Å from the guest) lies off the sites, 2.05 Å from an atom of Si.", "guest's nearest atoms' distances, Å": {"Si": [2.37, 2.41, 2.5, 2.58, 2.59], "Ni": [2.65, 2.65, 2.65, 2.68, 2.68, 2.73, 2.74, 2.76, 2.77]}, "guest's Bader charge, e": -0.59, "guest's Bader volume, Å³": 14.9, "guest's moment, μB": 0.0, "relaxation volume, Å³": 21.5, "atoms around the guest (x y z from it, Å)": "Si 1.40 1.87 -0.42; Si 1.41 -1.87 -0.58; Si -1.29 0.17 -2.14; Si -1.21 -1.86 1.32; Si -1.23 1.81 1.38; Ni -1.62 -1.88 -0.94; Ni -2.53 -0.02 0.78; Ni -1.59 1.94 -0.86; Ni -0.66 -0.04 2.59; Ni 2.52 -0.02 0.91; Ni 0.48 -0.81 -2.57; Ni 2.24 0.13 -1.57; Ni 1.04 -1.86 1.76; Ni 1.03 1.80 1.84; Ni 0.43 1.78 -2.62; Si 1.55 -0.03 3.08", "strain energy of the fixed cell, eV": 0.31}}}, "compared": {"Ni-rich": {"lowest of these sites": {"r²SCAN": "Ni site", "PBEsol": "Ni site", "RPBE": "Ni site", "optB86b-vdW": "Ni site"}, "each route's highest saddle over the guest on its lowest site, eV": {"as an interstitial": {"r²SCAN": 4.74, "PBEsol": 4.74, "RPBE": 4.15, "optB86b-vdW": 4.39}, "by Ni vacancies": {"r²SCAN": 2.3, "PBEsol": 2.44, "RPBE": 2.15, "optB86b-vdW": 2.26}}, "lowest of these routes": {"r²SCAN": "by Ni vacancies", "PBEsol": "by Ni vacancies", "RPBE": "by Ni vacancies", "optB86b-vdW": "by Ni vacancies"}}, "Si-rich": {"lowest of these sites": {"r²SCAN": "Ni site", "PBEsol": "Ni site", "RPBE": "Ni site", "optB86b-vdW": "Ni site"}, "each route's highest saddle over the guest on its lowest site, eV": {"as an interstitial": {"r²SCAN": 5.53, "PBEsol": 5.68, "RPBE": 4.92, "optB86b-vdW": 5.2}, "by Ni vacancies": {"r²SCAN": 1.51, "PBEsol": 1.51, "RPBE": 1.38, "optB86b-vdW": 1.46}}, "lowest of these routes": {"r²SCAN": "by Ni vacancies", "PBEsol": "by Ni vacancies", "RPBE": "by Ni vacancies", "optB86b-vdW": "by Ni vacancies"}}}, "run_times": ["r²SCAN relaxation of the perfect supercell, in our DFT code (96 atoms): 31 s on 16 vCPUs (AMD EPYC).", "r²SCAN single points at the full cutoff, on the fine mesh with a search for lower electronic states, and on the coarse mesh, in our DFT code, 8 runs (96 to 97 atoms): 29 to 42 s each on one H100.", "single points in PBEsol, RPBE, optB86b-vdW, in our DFT code, 4 runs (96 to 97 atoms): 9 to 23 s each on one H100.", "relaxations of a reference crystal or molecule in each functional, in our DFT code, 8 runs (1 to 12 atoms): 6 to 52 s each on 8 vCPUs (AMD EPYC).", "a search for single sites' forms with the learned potential PET-OMat-S 1.0, which only proposes structures, 2 runs (96 atoms): 65 to 88 s each on 4 vCPUs (AMD EPYC).", "r²SCAN relaxations of one site, in our DFT code, 2 runs (96 atoms): 103 to 165 s each on 8 vCPUs (AMD EPYC 9755).", "a search for forms and paths with the learned potential PET-OMat-S 1.0, which only proposes structures (97 atoms): 3,006 s on 8 vCPUs (AMD EPYC).", "a stretch of the search for the lowest path, which is many r²SCAN relaxations and elastic bands, in our DFT code (97 atoms): 539 s on one H100."]}